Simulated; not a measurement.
{"series": "Interstitial H, in a stack of orthorhombic Hf₀.₅Zr₀.₅O₂ between W(001) electrodes, by its depth", "what_changes": "its depth", "about": "These values are gathered from the members' own records, and the series may have further members that aren't given here. A pair of members is compared in the methods that have both. The methods disagree on it if two put it in opposite orders, each by more than any stated margin, and it's otherwise too close to tell if one is within that margin. Signs are counted likewise. A percentage is null where the mean size is within the margin. Agreement between methods doesn't show that they're right.", "quantities": [{"quantity": "the formation energy at the electrode's Fermi level, with atoms from their elements, in eV", "methods_and_checks": ["Plane-wave PAW DFT, with waves that fade out about a cutoff of 510 eV and end at 561, a shifted 2×2×1 k-mesh and 0.2 eV of Gaussian smearing, extrapolated to none. The meta-GGA r²SCAN relaxed all the atoms, and so did the screened hybrid HSE06 for a defect that was put over 3.5 Å into the oxide. The other values, with the meta-GGA LAK's and the GGA PBEsol's, are single points on r²SCAN's structures. Each functional's last run had a search for lower electronic states, and a free spin unless a note says otherwise. A hybrid gives the oxide the widest gap of these, and is the least suited to the metal. Against 10 measured barriers for electrons, in stacks with stoichiometric interfaces, HSE06 was 1.34 eV off on average (42% of their size), mostly too low. That failed our check, as it did no better between like cases than predicting no change. Against 8 measured barriers for electrons, in stacks with oxidised interfaces, HSE06 was 0.80 eV off on average (25% of their size), mostly too low. That failed our check, as it did no better between like cases than predicting no change. A defect's shift of the barrier had the measured sign in 9 of 9 cases in HSE06, as a median over sites, though 7 of those medians were under 0.1 eV. No formation energy or size of a shift was checked. The cell is neutral, so any charge on the defect comes from the electrodes, whose Fermi level sets it. Every value is for this cell's 7.5 × 10¹³ defects per cm², with no correction to a lone defect. Inside the oxide that density favours smaller charges, lowers a positive defect's levels and raises a negative one's. No value has vibrations or temperature. At interface 2 the electrode has drawn O outwards, so that the oxide's outer layers there are rebuilt and have O vacancies of their own."], "members": [{"member": "3.0 Å inside the electrode from interface 1", "note": "In PBEsol the oxide's inner atoms hold a little charge at the Fermi level, in the tails of the electrode's states or in states of their own.", "HSE06": 0.52, "LAK": 0.72, "r²SCAN": 0.6, "PBEsol": 0.4}, {"member": "1.4 Å from the electrode's outer plane at interface 1", "note": "In PBEsol the oxide's inner atoms hold a little charge at the Fermi level, in the tails of the electrode's states or in states of their own.", "HSE06": -0.76, "LAK": -0.68, "r²SCAN": -0.73, "PBEsol": -0.78}, {"member": "8.1 Å from the electrode's outer plane at interface 1, in the orthorhombic Hf₀.₅Zr₀.₅O₂", "note": "Its charge state is −1 in HSE06, LAK and r²SCAN.", "HSE06": 0.66, "LAK": 0.8, "r²SCAN": 0.63}, {"member": "1.5 Å from the electrode's outer plane at interface 2", "note": "In PBEsol the oxide's inner atoms hold a little charge at the Fermi level, in the tails of the electrode's states or in states of their own.", "HSE06": -0.86, "LAK": -0.85, "r²SCAN": -0.86, "PBEsol": -0.91}], "agreement": {"margin": 0.05, "all methods": {"on_each_member's_sign": {"agree": 4, "disagree": 0}, "on_each_pair's_order": {"agree": 5, "disagree": 0, "too_close_to_tell": 1}}, "LAK against HSE06": {"on_each_member's_sign": {"agree": 4, "disagree": 0}, "on_each_pair's_order": {"agree": 6, "disagree": 0}, "mean_difference": 0.107, "mean_absolute_difference_as_percent_of_the_mean_size": 15.4, "mean_absolute_difference_in_changes_between_members_as_percent_of_their_mean_size": 10.8}, "r²SCAN against HSE06": {"on_each_member's_sign": {"agree": 4, "disagree": 0}, "on_each_pair's_order": {"agree": 5, "disagree": 0, "too_close_to_tell": 1}, "mean_difference": 0.02, "mean_absolute_difference_as_percent_of_the_mean_size": 5.0, "mean_absolute_difference_in_changes_between_members_as_percent_of_their_mean_size": 6.2}, "PBEsol against HSE06": {"on_each_member's_sign": {"agree": 3, "disagree": 0}, "on_each_pair's_order": {"agree": 3, "disagree": 0}, "mean_difference": -0.0633, "mean_absolute_difference_as_percent_of_the_mean_size": 8.9, "mean_absolute_difference_in_changes_between_members_as_percent_of_their_mean_size": 7.2}}}, {"quantity": "the shift of the electron barrier at the nearer interface, in eV", "methods_and_checks": ["Plane-wave PAW DFT, with waves that fade out about a cutoff of 510 eV and end at 561, a shifted 2×2×1 k-mesh and 0.2 eV of Gaussian smearing, extrapolated to none. The meta-GGA r²SCAN relaxed all the atoms, and so did the screened hybrid HSE06 for a defect that was put over 3.5 Å into the oxide. The other values, with the meta-GGA LAK's and the GGA PBEsol's, are single points on r²SCAN's structures. Each functional's last run had a search for lower electronic states, and a free spin unless a note says otherwise. A hybrid gives the oxide the widest gap of these, and is the least suited to the metal. Against 10 measured barriers for electrons, in stacks with stoichiometric interfaces, HSE06 was 1.34 eV off on average (42% of their size), mostly too low. That failed our check, as it did no better between like cases than predicting no change. Against 8 measured barriers for electrons, in stacks with oxidised interfaces, HSE06 was 0.80 eV off on average (25% of their size), mostly too low. That failed our check, as it did no better between like cases than predicting no change. A defect's shift of the barrier had the measured sign in 9 of 9 cases in HSE06, as a median over sites, though 7 of those medians were under 0.1 eV. No formation energy or size of a shift was checked. The cell is neutral, so any charge on the defect comes from the electrodes, whose Fermi level sets it. Every value is for this cell's 7.5 × 10¹³ defects per cm², with no correction to a lone defect. Inside the oxide that density favours smaller charges, lowers a positive defect's levels and raises a negative one's. No value has vibrations or temperature. At interface 2 the electrode has drawn O outwards, so that the oxide's outer layers there are rebuilt and have O vacancies of their own."], "members": [{"member": "3.0 Å inside the electrode from interface 1", "note": "In PBEsol the oxide's inner atoms hold a little charge at the Fermi level, in the tails of the electrode's states or in states of their own.", "HSE06": 0.0, "LAK": 0.0, "r²SCAN": 0.0, "PBEsol": 0.0}, {"member": "1.4 Å from the electrode's outer plane at interface 1", "note": "In PBEsol the oxide's inner atoms hold a little charge at the Fermi level, in the tails of the electrode's states or in states of their own.", "HSE06": -0.01, "LAK": -0.01, "r²SCAN": 0.0, "PBEsol": 0.0}, {"member": "1.5 Å from the electrode's outer plane at interface 2", "note": "In PBEsol the oxide's inner atoms hold a little charge at the Fermi level, in the tails of the electrode's states or in states of their own.", "HSE06": -0.04, "LAK": -0.04, "r²SCAN": -0.04, "PBEsol": -0.03}], "agreement": {"margin": 0.02, "all methods": {"on_each_member's_sign": {"agree": 1, "disagree": 0, "too_close_to_tell": 2}, "on_each_pair's_order": {"agree": 2, "disagree": 0, "too_close_to_tell": 1}}, "LAK against HSE06": {"on_each_member's_sign": {"agree": 1, "disagree": 0, "too_close_to_tell": 2}, "on_each_pair's_order": {"agree": 2, "disagree": 0, "too_close_to_tell": 1}, "mean_difference": 0.0, "mean_absolute_difference_as_percent_of_the_mean_size": null, "mean_absolute_difference_in_changes_between_members_as_percent_of_their_mean_size": 0.0}, "r²SCAN against HSE06": {"on_each_member's_sign": {"agree": 1, "disagree": 0, "too_close_to_tell": 2}, "on_each_pair's_order": {"agree": 2, "disagree": 0, "too_close_to_tell": 1}, "mean_difference": 0.00333, "mean_absolute_difference_as_percent_of_the_mean_size": null, "mean_absolute_difference_in_changes_between_members_as_percent_of_their_mean_size": 25.0}, "PBEsol against HSE06": {"on_each_member's_sign": {"agree": 1, "disagree": 0, "too_close_to_tell": 2}, "on_each_pair's_order": {"agree": 2, "disagree": 0, "too_close_to_tell": 1}, "mean_difference": 0.00667, "mean_absolute_difference_as_percent_of_the_mean_size": null, "mean_absolute_difference_in_changes_between_members_as_percent_of_their_mean_size": 25.0}}}]}